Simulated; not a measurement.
{"formula": "TlPrP2Se6", "space_group": "P2_1/c", "property": "orbital make-up of the electronic states", "method": {"name": "r²SCAN+rVV10, with Löwdin's projections of the states", "program": "our DFT code", "known_error": "In our tests on 61 crystals, our DFT code and VASP agreed within 0.05 eV on a centre and 1 point on a share nine times in ten, but another choice of orbitals often changes a share by 10 to 60% of itself, and typically moves a centre by 0.1 eV, or by 0.3 for an early metal's d and 0.7 for a metal's p."}, "notes": ["Our DFT code projects the states on free atoms' orbitals, made orthogonal by Löwdin's method, and our own script averages over energy, so counts and shares are approximate.", "A shell's centre is the mean energy of the middle 80% of its filled states, over all its element's atoms, and its marks are the means around their 10% and 90% points. Its count includes its share of the bonds, so a formally empty shell has one too.", "Energies are from the valence-band top, and states are counted down to −17 eV. A shell may have gaps between its marks, so its centre is a mean and needn't be a level. Weight in a distant band can pull a mark far out, and the centre too.", "The shares of the highest filled and the lowest empty state are means over any states that are degenerate with them. Those within 0.3 eV can differ, since a flatter band nearby can outweigh that state.", "The rest of the states lies in shells that aren't named, such as most elements' outer s, or in no orbital, as between the atoms. Most metals' empty p shells aren't projected on, so their neighbours' counts and shares take in part of that weight.", "The d shell of Pr is wide enough to take in part of the neighbours' states, so its weight in the filled states can be too high.", "These states are calculated without spin–orbit coupling, which would split Se 4p and Tl 6p.", "The remaining notes are on the crystal's structure and ground state.", "Pr is calculated as trivalent, with its 4f electrons held in the core, so their moment and levels are left out. Its PAW file is pslibrary's, regenerated with an added f projector that was set by agreement with VASP.", "The gap in r²SCAN+rVV10 is usually too narrow, but the 4f levels that are left out, above all Pr's and Tb's, can really lie inside a wide gap, and make the real one narrower still.", "The ground state's values with spin–orbit coupling are our DFT code's without it, plus the changes that VASP finds in r²SCAN, since our DFT code can't add it with our PAW files that hold 4f electrons in the core."], "caution": "The crystal's structure or ground state is in some doubt; see the notes after the results.", "values": {"filled_shells": {"Tl 6s": {"electrons_per_atom": 2.0, "centre_eV": -3.94, "lower_mark_eV": -5.7, "upper_mark_eV": -0.5}, "Tl 6p": {"electrons_per_atom": 0.9, "centre_eV": null, "lower_mark_eV": null, "upper_mark_eV": -1.0}, "Pr 5d": {"electrons_per_atom": 1.8, "centre_eV": null, "lower_mark_eV": null, "upper_mark_eV": -0.9}, "P 3p": {"electrons_per_atom": 3.0, "centre_eV": null, "lower_mark_eV": null, "upper_mark_eV": -2.7}, "Se 4p": {"electrons_per_atom": 4.4, "centre_eV": -2.33, "lower_mark_eV": -5.7, "upper_mark_eV": -0.6}}, "shares_within_0.3_eV_of_the_valence_band_top_percent": {"Se 4p": 78, "Tl 6s": 13, "Pr 5d": 3, "P 3p": 2, "Tl 6p": 1, "the rest": 4}, "shares_within_0.3_eV_of_the_conduction_band_bottom_percent": {"Se 4p": 38, "Pr 5d": 21, "P 3p": 11, "Tl 6p": 4, "the rest": 27}, "shares_of_the_highest_filled_state_percent": {"Se 4p": 80, "Tl 6s": 12, "Pr 5d": 3, "P 3p": 2, "the rest": 4}, "shares_of_the_lowest_empty_state_percent": {"Se 4p": 35, "Pr 5d": 20, "P 3p": 12, "Tl 6p": 6, "the rest": 27}}, "structure": {"cell": {"a": 12.333, "b": 7.716, "c": 11.877, "beta": 109.76}, "sites": [["Tl", "4e", 0.1275, 0.0904, 0.3751], ["Pr", "4e", 0.3488, 0.6033, 0.594], ["P", "4e", 0.2059, 0.6193, 0.2667], ["P", "4e", 0.3216, 0.0976, 0.7545], ["Se", "4e", 0.1045, 0.5173, 0.3687], ["Se", "4e", 0.1249, 0.7124, 0.0834], ["Se", "4e", 0.2094, 0.2097, 0.1381], ["Se", "4e", 0.3268, 0.6835, 0.8669], ["Se", "4e", 0.4078, 0.1941, 0.9373], ["Se", "4e", 0.4479, 0.5259, 0.1851]], "relaxed_in": "r²SCAN+rVV10", "starting_structure": "a calculated one from the Materials Project"}, "ground_state": {"method": "r²SCAN+rVV10", "program": "our DFT code", "energy_above_hull_meV_per_atom": 0, "magnetic_order_without_4f_moments": "none"}, "notes_on_the_results": {"notes": ["Part of Tl 6p lies far down, among the s bands, which pull its lower mark down to −13.7 eV, and can pull its centre too, which comes out at −3.92 eV, so neither is given as a value.", "Part of Pr 5d lies far down, among the s bands, which pull its lower mark down to −10.3 eV, and can pull its centre too, which comes out at −2.77 eV, so neither is given as a value.", "Part of P 3p lies far down, among the s bands, which pull its lower mark down to −13.0 eV, and can pull its centre too, which comes out at −6.50 eV, so neither is given as a value.", "The remaining notes are on the crystal's structure and ground state.", "Learned potentials relaxed some other structures of this formula and put them higher, and DFT didn't calculate them, so one may still be lower."]}, "run_times": {"this_property": ["Our DFT code, r²SCAN+rVV10 single point with density of states (40 atoms, 36 k-points, 175-point k-mesh for the density of states): 4.7 min on 16 vCPUs (AMD EPYC)."]}}